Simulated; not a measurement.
{"formula": "RuTe2", "space_group": "Pnnm", "property": "point defect", "of": {"defect": "F on Te's site"}, "method": {"name": "r²SCAN supercell at one k-point, searched from several starting structures in PBEsol, corrected for its size, and set against HSE06's band edges", "program": "VASP 6.6.1, with our DFT code for the band edges and the permittivity, and pydefect 0.10.1 for the correction", "known_error": "Twenty donors' levels were 0.15 eV from measured ones on average, but the seven deeper than 0.1 eV were 0.4 off and the worst 1.4; formation energies were 0.5 eV off for Schottky and Frenkel pairs, nearly all in halides, and a like calculation of neutral oxygen vacancies was 0.8 eV off."}, "notes": ["Charges from +1 to −3 were calculated, in a supercell of 48 atoms whose images lie 10.7 Å apart. There, at one mean-value k-point, away from Γ, VASP relaxed 21 defect structures with PBEsol, and then, with r²SCAN, the best at each charge that the defect held. A relaxation stops, often at its first step in the second functional, once it is predicted to gain under 4 meV more in the first or 8 meV in the second, and that gain is counted. One that runs out of steps may have up to 50 meV left. The size correction (after Kumagai and Oba) uses a static permittivity of 19 to 28 by axis.", "F₂ is taken as no richer than at 1000 K and 1 bar, and all else is at 0 K."], "caution": "Some of these results are doubtful; see the notes after them.", "values": {"host_band_gap_eV": 1.08, "stable_charges": [1, 0, -1], "transition_levels": [{"charges": "+1/0", "above_valence_band_eV": 0.14, "below_conduction_band_eV": 0.94}, {"charges": "0/-1", "above_valence_band_eV": 0.38, "below_conduction_band_eV": 0.69}], "formation_energy_with_fermi_level_at_valence_band_top_eV": {"+1": 2.06, "0": 2.2, "-1": 2.58, "-2": 3.73, "-3": 5.22}, "formation_energy_with_fermi_level_in_mid_gap_eV": 2.04, "growth_for_these_energies": {"favours_the_defect": "most", "chemical_potentials_from_elements_at_0_K_eV": {"F": -2.64, "Te": -0.6}, "in_equilibrium_with": ["elemental Ru", "solid TeF₄ from the Materials Project"]}, "unpaired_electrons": {"+1": 0, "0": 1, "-1": 0}, "capture_of_a_carrier": {"charge_before": 0, "captures": "electron", "zero_phonon_line_eV": 0.69, "relaxation_energy_eV": 0.23, "mean_phonon_energy_meV": 18, "huang_rhys_factor": 13.0, "classical_barrier_to_nonradiative_capture_eV": 0.22, "emission_peak_if_radiative_eV": 0.46, "emission_width_at_300_K_eV": 0.26}}, "structure": {"cell": {"a": 5.334, "b": 6.441, "c": 4.039}, "sites": [["Ru", "2a", 0, 0, 0], ["Te", "4g", 0.2196, 0.3671, 0]], "relaxed_in": "r²SCAN", "starting_structure": "a measured one from the Crystallography Open Database"}, "ground_state": {"method": "r²SCAN", "program": "our DFT code", "energy_above_hull_meV_per_atom": 0, "magnetic_order": "none"}, "notes_on_the_results": {"notes": ["Aligned by the mean electrostatic potential, HSE06's valence-band top lies 0.29 eV below r²SCAN's, and its conduction-band bottom 0.26 eV above r²SCAN's, whose gap is 0.53 eV with the supercell's settings. These values leave out spin–orbit coupling, which narrows the ground state's gap by 0.06 eV. Unless it is said below, a deep level stays put while those edges move, so its depth changes by that edge's shift.", "At a charge of +1, it has 1 Ru at 2.16 Å, where Te had 3 Ru at 2.65 Å and 1 Te at 2.90 Å (of which 2 Ru are now 2.91 to 3.06 Å away and 1 Te is now 3.15 Å away), and lies 0.5 Å off the site. At a charge of 0, with one unpaired electron and 81% of the atoms' spin on one Te and three Ru, it has 1 Ru at 2.15 Å, where Te had 3 Ru at 2.65 Å and 1 Te at 2.90 Å (of which 2 Ru are now 2.92 to 3.00 Å away and 1 Te is now 3.15 Å away), and lies 0.5 Å off the site. At a charge of −1, it has 1 Ru at 2.16 Å, where Te had 3 Ru at 2.65 Å and 1 Te at 2.90 Å (of which 2 Ru are now 2.88 to 2.91 Å away and 1 Te is now 3.16 Å away), and lies 0.6 Å off the site.", "At a charge of −3 it or the atoms near it can rearrange, but the best such structure that was found misses being stable by 0.49 eV where it comes nearest: it has 2 Ru at 2.33 to 2.46 Å, where Te had 3 Ru at 2.65 Å and 1 Te at 2.90 Å (of which 1 Ru is now 3.23 Å away and 1 Te is now 3.22 Å away), and lies 0.7 Å off the site.", "At a charge of 0 the defect can capture an electron from the conduction-band bottom, which frees 0.69 eV. The atoms then move, by 2.7 amu^½ Å in mass-weighted distance, and give 0.23 eV to phonons, so the emission peaks at 0.46 eV. Of that relaxation, 0.02 eV is the correction for the cell's size, mostly for the ions' polarisation beyond it. The motion and its forces are only those within the cell. By the forces that set off that motion, the phonons' mean energy is 18 meV, and so the Huang–Rhys factor is 13. That makes the band 0.15 eV wide at half its height in the cold, and 0.26 eV at 300 K. The two states' parabolas cross 0.22 eV up, which is the classical barrier to capture without light. Any error in HSE06's gap passes into these energies. Stiff modes rule the phonons' mean energy, so the Huang–Rhys factor is a lower bound. In our tests in GaN, this method's emission peaks were 0.15 to 0.9 eV too low.", "At a charge of −2, where it isn't stable, the last carriers may be the band's own, which only so small a cell holds near the defect. The level (+1/0) lies inside r²SCAN's own valence band, and would leave the gap if it moved with that edge to HSE06's. Only the nearest neighbours are listed, so longer bonds may be left out.", "The remaining notes are on the crystal's structure and ground state.", "Without spin–orbit coupling, a narrow gap in r²SCAN of a compound of Sb, Te, Hg or Tl can be too wide as well as too narrow."]}, "run_times": {"this_property": ["Our DFT code, r²SCAN single point (6 atoms, 72 k-points): 5 s on 4 vCPUs (Intel Xeon 6975P-C).", "Our DFT code, HSE06 single point with band energies (6 atoms, 128 k-points, bands at 5 k-points): 91 s on 16 vCPUs (AMD EPYC).", "Our DFT code, r²SCAN single point with band energies (6 atoms, 180 k-points, bands at 4 k-points): 10 s on 4 vCPUs (Intel Xeon Platinum 8488C).", "Our DFT code, r²SCAN DFPT Γ-point phonons, permittivity and Born charges with their ground state (6 atoms, 160 k-points, further k-points of its own for the field's response): 82 s on 4 vCPUs (AMD EPYC 9R45).", "pydefect, finite-size charge corrections, 23 runs: 2 to 4 s each on 4 vCPUs, summing to 65 s.", "Its runs, timed or not, include those on the perfect crystal, and any on an element, but not those behind its hull of competing phases."]}}